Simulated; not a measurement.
{"formula": "NbRh3Ga2", "space_group": "P4/mmm", "property": "Bader charges", "method": {"name": "r²SCAN, with Bader's analysis of the density", "program": "our DFT code", "known_error": "In our tests on over 100 crystals, our DFT code's and VASP's mean charges of an element differed by 0.01 e in the median, and by about 0.3 e at most, in perchlorates, where our DFT code's match a calculation with all the electrons."}, "notes": ["Sites are numbered by element in the order of the structure's list, and are given only where an element's atoms differ by 0.05 e or more.", "A Bader charge is not an oxidation state: in a salt it's usually smaller, and in an alloy it also counts how the atoms share the space.", "Our own script averages the atoms' charges, and gives any maximum of the density on a bond between two like atoms of a non-metal or metalloid to those atoms.", "Electrons between the atoms, as in an electride, count as an atom's unless the density has a maximum there."], "values": {"mean_charges_e": {"Nb": 1.13, "Rh": -0.8, "Ga": 0.64}, "charges_of_unlike_sites_e": {"Rh1": -0.66, "Rh2": -0.87}, "mean_basin_volumes_Å3": {"Nb": 13.8, "Rh": 16.7, "Ga": 10.7}}, "structure": {"cell": {"a": 2.909, "c": 10.072}, "sites": [["Nb", "1a", 0, 0, 0], ["Rh", "1d", 0.5, 0.5, 0.5], ["Rh", "2h", 0.5, 0.5, 0.1905], ["Ga", "2g", 0, 0, 0.3423]], "relaxed_in": "r²SCAN", "starting_structure": "a calculated one from the Alexandria database"}, "ground_state": {"method": "r²SCAN", "program": "our DFT code", "energy_above_hull_meV_per_atom": 13, "magnetic_order": "none"}, "run_times": {"this_property": ["Our DFT code, r²SCAN single point with Bader charges (6 atoms, 1,014 k-points): 15 s on 4 vCPUs (AMD EPYC)."]}}